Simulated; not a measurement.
{"fragment": "CoCp", "formula": "CoC5H5", "abbreviations": {"Cp": "cyclopentadienyl, C5H5"}, "face": "CoSi₂(111)", "about": "Part of a network of reactions for the thermal atomic layer deposition of CoSi2 on itself. The slab was cut from the crystal at rev-vdW-DF2's lattice (a = 5.349 Å), and is 10.7 Å thick, with its lowest 50% of atoms held and Si outermost. In rev-vdW-DF2 it had the lowest surface energy of 18 endings of 9 low-index faces that aren't polar, each in its smallest cell, at chemical potentials midway between those of the film's equilibria with its two neighbouring solids. In rev-vdW-DF2's tests of this slab with Cl, CO and an adatom, a finer k-mesh than the energies' moved an energy of adsorption by up to 0.02 eV (1.6%), a wider cell (where the site was the same) by 0.01 eV (1.2%), and more held layers by 0.09 eV (7.5%), where the percentages are of those energies' mean size.", "method": "Plane-wave PAW DFT. rev-vdW-DF2 made the structures and vibrations, from starts that learned potentials proposed, and r²SCAN+rVV10, optB88-vdW and RPBE are single points on those structures. optB88-vdW is close kin to rev-vdW-DF2, so their agreement shows little, and RPBE has no dispersion, so it binds large fragments too weakly. A star marks what is adsorbed. Each fragment is alone in its cell on a clean face, where a film that grows is crowded and rough. Energies are electronic, with no zero-point energy unless they say so. The slab is Co36Si72, with its lowest 54 atoms held, in a cell of 1.12 nm² by 27.5 Å, with a dipole correction. Its k-mesh is 2×2 shifted for structures and 3×3 shifted for energies, which are extrapolated from a Gaussian smearing of 0.2 eV. Each energy had a search for lower electronic states. rev-vdW-DF2's also tested for a magnet, and the other methods have spin only where it found one. Free molecules and solids were relaxed in rev-vdW-DF2 too, in cells and meshes of their own, and each method has one cutoff for them and the slab. Atoms count as bonded within 1.22 times the sum of their covalent radii plus 0.1 Å, and hollows of different stacking aren't told apart. Wavenumbers are with the slab held still, so by the reduced mass the stretch of a bond to one of its atoms is too low, by up to about half where that atom is much the lighter.", "search": "The learned potential PET-MAD relaxed 112 starts, which were made by docking it at random sites. It then tried 96 changes to the lowest. Another learned potential relaxed 144 more starts. DFT relaxed 2 of the proposed structures.", "known_errors": ["Against 9 binding energies of H, O and small molecules on Ru, Rh and Ir, derived from measurements, the mean absolute error was 0.33 eV (29% of the mean size) in rev-vdW-DF2, 0.49 (43%) in r²SCAN+rVV10, 0.33 (29%) in optB88-vdW and 0.29 (25%) in RPBE. In rev-vdW-DF2, all of them were too strong. RPBE's error is mostly that of NH₃ and two alkanes, which it binds too weakly or not at all. In rev-vdW-DF2, 7 differences between them of over 0.2 eV (0.61 on average) were 25% off, and 100% had the right sign. So rev-vdW-DF2 missed our pass mark (0.2 eV and 25%, with differences under 50% off and 85% right in sign). Trends between faces are barely tested. No measured case had a halogen, a precursor or a large ligand, or was on Mo or a compound.", "In all 26 whole reactions that were checked against tabulated enthalpies (of metal halides, carbonyls and RuO₄), all four methods put the way from the gaseous precursor to the film too far uphill, by a mean 1.6 to 1.9 eV a molecule (47% to 57% of the mean size). Their spread doesn't show this error, and how it's shared among the steps is unknown.", "A random 75 early fragments were searched again, about three times as hard and from another seed. In rev-vdW-DF2 that found a state over 0.1 eV lower (3% of a mean formation energy) in 6 of them, by at most 0.8 eV. The larger ones among them had had about 50 to 65 starts on PET-MAD, where later ones have 112."], "formation_energy_eV": {"reaction": "Co(solid) + 5 CH4(g) → Co(Cp)* + 7.5 H2(g)", "rev-vdW-DF2": 4.06, "r²SCAN+rVV10": 4.7, "optB88-vdW": 4.16, "RPBE": 5.32, "range": "1.26 eV, 28% of their mean size (0.64 eV without RPBE)", "signs": "agree"}, "in_rev-vdW-DF2": {"bonded": "Co to 3 Co and 4 Si", "bonds_to_the_slab_Å": {"Co1–Si(s)": [2.48, 2.48, 2.48, 2.61], "Co1–Co(s)": [2.73, 2.74, 2.74]}, "own_bonds_Å": {"Co1–C2": 2.09, "Co1–C4": 2.09, "C2–C4": 1.43, "Co1–C6": 2.09, "C4–C6": 1.43, "Co1–C8": 2.08, "C6–C8": 1.43, "Co1–C10": 2.09, "C2–C10": 1.43, "C8–C10": 1.43}, "bader_charge_e": 0.17, "bader_charges_e": {"Co1": 0.25, "C2": -0.1, "C4": -0.09, "C6": -0.1, "C8": -0.09, "C10": -0.1}, "work_function_eV": {"clean": 5.15, "with_it": 4.13}, "d_band_centre_of_the_bonded_atoms_when_clean_eV": -1.26, "largest_move_of_a_slab_atom_Å": 0.11, "wavenumbers_cm-1": "37 69 72 144 161 164 336 344 380 565 566 808 809 823 834 845 903 903 987 993 1043 1044 1103 1244 1337 1338 1399 1401 3128 3129 3139 3146 3151", "poses_and_their_eV_above_it_on_the_structures_mesh": [["Co to 3 Co and 4 Si", 0.0], ["Co to 3 Co and 4 Si; C to 1 Si", 0.76]], "structure_Å": "Co1 0.00 0.00 1.06; C2 -0.73 0.99 2.75; H3 -1.38 1.86 2.77; C4 -1.15 -0.38 2.76; H5 -2.18 -0.74 2.76; C6 0.02 -1.21 2.77; H7 0.04 -2.29 2.81; C8 1.17 -0.34 2.76; H9 2.21 -0.66 2.75; C10 0.70 1.01 2.75; H11 1.32 1.90 2.76; Si(s) 0.00 0.00 -1.55; Co(s) -1.84 -1.06 -0.66; Co(s) 1.84 -1.06 -0.67; Co(s) 0.00 2.12 -0.67; Si(s) 0.00 -2.22 -0.03; Si(s) -1.93 1.11 -0.04; Si(s) 1.92 1.11 -0.04"}, "run_times": ["a search for a fragment's poses with the learned potential PET-MAD (119 atoms): 917 s on 16 vCPUs (AMD EPYC).", "relaxations with a learned potential, and not DFT (119 atoms): 21 s on one shared H100.", "rev-vdW-DF2 relaxation of a slab, 3 runs (108 to 119 atoms): 32 to 388 s each on 16 vCPUs (AMD EPYC).", "rev-vdW-DF2 single point on a slab, with a search for lower electronic states, 3 runs (108 to 119 atoms): 19 to 384 s each on 16 vCPUs (AMD EPYC).", "r²SCAN+rVV10 single point on a slab, with a search for lower electronic states, 2 runs (108 to 119 atoms): 115 to 181 s each on 16 vCPUs (AMD EPYC).", "optB88-vdW single point on a slab, with a search for lower electronic states, 2 runs (108 to 119 atoms): 45 to 102 s each on 16 vCPUs (AMD EPYC).", "RPBE single point on a slab, with a search for lower electronic states, 2 runs (108 to 119 atoms): 34 to 61 s each on 16 vCPUs (AMD EPYC).", "rev-vdW-DF2 force constants of an adsorbate by finite differences in the DFT code, 2 runs (119 atoms): 740 to 813 s each on 16 vCPUs (AMD EPYC)."]}